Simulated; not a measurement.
{"formula": "Ca2NiAl4Ge2", "space_group": "I4/mmm", "property": "plasma frequency and Fermi velocity", "method": {"name": "r²SCAN", "program": "The DFT code and BoltzTraP2 26.3.1", "known_error": "In our tests on 28 metals, its plasma frequencies missed the measured ones by 13% in the median and were mostly too high, most of all in the magnets Fe and FeSn, at 1.7 and 2.6 times the measured."}, "notes": ["BoltzTraP2 interpolated the bands from 5808 irreducible k-points. The sums over the Fermi surface are at 300 K, without spin–orbit coupling. The plasma frequency is Drude's, unscreened. All electrons are taken to have one mean free path λ, which isn't calculated. Correlations that make electrons heavier are left out."], "values": {"plasma_frequency_eV": 2.19, "rms_fermi_velocity_1e5_m_per_s": 3.15, "resistivity_times_mean_free_path_1e-16_ohm_m2": 39.3, "lowest_plasma_frequency_eV": 1.48, "highest_plasma_frequency_eV": 2.48, "resistivity_times_mean_free_path_along_best_axis_1e-16_ohm_m2": 33.4, "resistivity_times_mean_free_path_along_worst_axis_1e-16_ohm_m2": 60.6}, "structure": {"cell": {"a": 4.144, "c": 19.832}, "sites": [["Ca", "4e", 0, 0, 0.1865], ["Ni", "2a", 0, 0, 0], ["Al", "8g", 0, 0.5, 0.0657], ["Ge", "4e", 0, 0, 0.3467]], "relaxed_in": "r²SCAN", "starting_structure": "a calculated one, made by putting other elements into a structure from the Materials Project or the Crystallography Open Database and relaxing it with the learned potential PET-OMat"}, "ground_state": {"method": "r²SCAN", "program": "dft", "energy_above_hull_meV_per_atom": 0, "magnetic_order": "none"}, "notes_on_the_results": {"notes": ["The plasma frequency is 2.48 eV in the ab plane and 1.48 along c, with a root mean square of 2.19. On their own k-mesh, these sums have 0.35 states per eV and atom at the Fermi level.", "The resistivity times λ is 33.4 × 10⁻¹⁶ Ω m² in the ab plane and 60.6 along c, with a harmonic mean of 39.3."]}, "run_times": {"this_property": ["r²SCAN single point with band energies (9 atoms, 256 k-points, bands at 60 k-points): 18 s on 4 vCPUs (AMD EPYC).", "r²SCAN single point with band energies, 12 runs (9 atoms, 256 k-points): from 10 s (bands at 320 k-points) to 37 s (bands at 1,936 k-points) on 16 vCPUs (AMD EPYC), summing to 4.2 min.", "BoltzTraP2, band interpolation and Boltzmann transport, 5 runs (9 atoms, 5 bands): from 3 s (60 irreducible k-points) to 33 s (2,044 irreducible k-points) on 4 vCPUs (AMD EPYC), summing to 51 s.", "BoltzTraP2, band interpolation and Boltzmann transport (9 atoms, 5 bands, 5,808 irreducible k-points): 2.3 min on 32 vCPUs (AMD EPYC).", "Together these used 2.4 vCPU-hours."]}}